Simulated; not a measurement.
{"formula": "Y2ThRu3", "space_group": "P-3m1", "property": "orbital make-up of the electronic states", "method": {"name": "r²SCAN, with Löwdin's projections of the states", "program": "our DFT code", "known_error": "In our tests on 61 crystals, our DFT code and VASP agreed within 0.05 eV on a centre and 1 point on a share nine times in ten, but another choice of orbitals often changes a share by 10 to 60% of itself, and typically moves a centre by 0.1 eV, or by 0.3 for an early metal's d and 0.7 for a metal's p."}, "notes": ["Our DFT code projects the states on free atoms' orbitals, made orthogonal by Löwdin's method, and our own script averages over energy, so counts and shares are approximate.", "A shell's centre is the mean energy of the middle 80% of its filled states, over all its element's atoms, and its marks are the means around their 10% and 90% points. Its count includes its share of the bonds, so a formally empty shell has one too.", "Energies are from the Fermi level, and states are counted down to −12 eV, or −17 for Y 4d and Th 6d. A shell may have gaps between its marks, so its centre is a mean and needn't be a level. Weight in a distant band can pull a mark far out, and the centre too.", "Densities of states are of both spins, and are converged to about 5%, except beside narrow peaks and in dips. Those at the Fermi level are averaged over about 0.1 eV, so beside a steep edge they take in its tail.", "The rest of the states lies in shells that aren't named, such as most elements' outer s, or in no orbital, as between the atoms. Most metals' empty p shells aren't projected on, so their neighbours' counts and shares take in part of that weight.", "The d shells of Y and Th are wide enough to take in part of the neighbours' states, so their weight in the filled states and at the Fermi level can be too high.", "The f shell of Th is empty in the free atom, so its count is mixed in from other states, and its weight in the filled states and at the Fermi level depends much on the projection.", "These states are calculated without spin–orbit coupling, which would split Th 5f and Th 6d."], "values": {"filled_shells": {"Y 4d": {"electrons_per_atom": 1.9, "centre_eV": -2.09, "lower_mark_eV": -3.4, "upper_mark_eV": -0.7}, "Th 6d": {"electrons_per_atom": 2.8, "centre_eV": -2.5, "lower_mark_eV": -3.5, "upper_mark_eV": -0.9}, "Th 5f": {"electrons_per_atom": 0.6, "centre_eV": -1.59, "lower_mark_eV": -2.8, "upper_mark_eV": -0.6}, "Ru 4d": {"electrons_per_atom": 7.4, "centre_eV": -1.83, "lower_mark_eV": -3.1, "upper_mark_eV": -0.8}}, "states_at_the_fermi_level_per_eV_per_atom": 0.51, "mean_states_per_eV_per_atom_in_ranges_from_the_fermi_level": {"−1.5 to 0 eV": 1.28, "−0.3 to 0 eV": 0.59, "0 to 0.3 eV": 0.46, "0 to 1.5 eV": 0.54}, "shares_at_the_fermi_level_percent": {"Ru 4d": 52, "Y 4d": 16, "Th 6d": 9, "Th 5f": 3, "the rest": 20}, "states_at_the_fermi_level_per_eV_per_atom_of_its_element": {"Y 4d": 0.25, "Th 6d": 0.27, "Th 5f": 0.088, "Ru 4d": 0.54}}, "structure": {"cell": {"a": 4.864, "c": 5.963}, "sites": [["Y", "2d", "1/3", "2/3", 0.3438], ["Th", "1a", 0, 0, 0], ["Ru", "1b", 0, 0, 0.5], ["Ru", "2d", "1/3", "2/3", 0.8418]], "relaxed_in": "r²SCAN", "starting_structure": "a calculated one from the Alexandria database"}, "ground_state": {"method": "r²SCAN", "program": "our DFT code", "energy_above_hull_meV_per_atom": 7, "magnetic_order": "none"}, "notes_on_the_results": {"notes": ["Within 1.5 eV of the Fermi level the density of states, per eV and atom and averaged over about 0.1 eV, is highest (2.39) at −1.25 eV. Within 1.5 eV of the Fermi level it is lowest (0.28) at +0.50 eV."]}, "run_times": {"this_property": ["Our DFT code, r²SCAN single point with density of states (6 atoms, 486 k-points, 2,816-point k-mesh for the density of states): 12 s on 16 vCPUs (Intel Xeon)."]}}